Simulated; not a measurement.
{"formula": "LuCuO3", "space_group": "Pnma", "property": "orbital make-up of the electronic states", "method": {"name": "r²SCAN, with Löwdin's projections of the states", "program": "our DFT code", "known_error": "In our tests on 61 crystals, our DFT code and VASP agreed within 0.05 eV on a centre and 1 point on a share nine times in ten, but another choice of orbitals often changes a share by 10 to 60% of itself, and typically moves a centre by 0.1 eV, or by 0.3 for an early metal's d and 0.7 for a metal's p."}, "notes": ["Our DFT code projects the states on free atoms' orbitals, made orthogonal by Löwdin's method, and our own script averages over energy, so counts and shares are approximate.", "A shell's centre is the mean energy of the middle 80% of its filled states, over all its element's atoms, and its marks are the means around their 10% and 90% points. Its count includes its share of the bonds, so a formally empty shell has one too.", "What a shell has below the lowest energy that is counted, as in the 2s bands of N, O and F, is left out, so its count can be short.", "Energies are from the valence-band top, and states are counted down to −12 eV. A shell may have gaps between its marks, so its centre is a mean and needn't be a level. Weight in a distant band can pull a mark far out, and the centre too.", "The shares of the highest filled and the lowest empty state are means over any states that are degenerate with them. Those within 0.3 eV can differ, since a flatter band nearby can outweigh that state.", "The rest of the states lies in shells that aren't named, such as most elements' outer s, or in no orbital, as between the atoms. Most metals' empty p shells aren't projected on, so their neighbours' counts and shares take in part of that weight.", "The d shell of Lu is wide enough to take in part of the neighbours' states, so its weight in the filled states can be too high.", "r²SCAN puts Lu's filled 4f levels too high, so their centre is too shallow, and their share of the highest filled states can be too high.", "These states are calculated without spin–orbit coupling, which would split Lu 4f."], "caution": "The crystal's structure or ground state is in some doubt; see the notes after the results.", "structure": {"cell": {"a": 6.124, "b": 6.878, "c": 5.133}, "sites": [["Lu", "4c", 0.1036, 0.25, 0.4763], ["Cu", "4a", 0, 0, 0], ["O", "4c", 0.4499, 0.25, 0.6274], ["O", "8d", 0.1544, 0.5522, 0.7026]], "relaxed_in": "r²SCAN", "starting_structure": "a calculated one from the Open Quantum Materials Database"}, "values": {"filled_shells": {"Lu 5d": {"electrons_per_atom": 1.2, "centre_eV": -3.23, "lower_mark_eV": -5.5, "upper_mark_eV": -0.9}, "Lu 4f": {"electrons_per_atom": 14.0, "centre_eV": -2.08, "lower_mark_eV": -2.5, "upper_mark_eV": -1.6}, "Cu 3d": {"electrons_per_atom": 9.0, "centre_eV": -3.05, "lower_mark_eV": -5.3, "upper_mark_eV": -0.8}, "O 2p": {"electrons_per_atom": 4.9, "centre_eV": -2.72, "lower_mark_eV": -5.4, "upper_mark_eV": -0.5}}, "shares_within_0.3_eV_of_the_valence_band_top_percent": {"O 2p": 64, "Cu 3d": 28, "Lu 4f": 3, "Lu 5d": 2, "the rest": 3}, "shares_within_0.3_eV_of_the_conduction_band_bottom_percent": {"O 2p": 49, "Cu 3d": 40, "Lu 5d": 4, "the rest": 7}, "shares_of_the_highest_filled_state_percent": {"O 2p": 68, "Cu 3d": 24, "Lu 4f": 3, "Lu 5d": 2, "the rest": 3}, "shares_of_the_lowest_empty_state_percent": {"O 2p": 45, "Cu 3d": 42, "Lu 5d": 5, "the rest": 8}}, "ground_state": {"method": "r²SCAN", "program": "our DFT code", "energy_above_hull_meV_per_atom": 47, "magnetic_order": "none"}, "notes_on_the_results": {"notes": ["The remaining notes are on the crystal's structure and ground state.", "Learned potentials relaxed some other structures of this formula and put them higher, and DFT didn't calculate them, so one may still be lower.", "In r²SCAN, a gap as narrow as this crystal's is often half the real one, or less."]}, "run_times": {"this_property": ["Our DFT code, r²SCAN single point with density of states (20 atoms, 150 k-points, 792-point k-mesh for the density of states): 38 s on 16 vCPUs (AMD EPYC)."]}}